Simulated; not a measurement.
{"formula": "Co2Pt", "space_group": "C2/m", "property": "relaxed structure and formation energy", "method": {"name": "r²SCAN", "program": "our DFT code", "known_error": "On magnetic metals in our tests, it missed measured formation enthalpies by 0.08 eV per atom and volumes by 2% on average. Its competing phases and elements may have used any of our builds. Put on one zero, their energies agreed within 0.13 meV per atom in nine of ten, but about one magnetic run in fifty ended in another state."}, "notes": ["A learned potential took the relaxation's first steps, and DFT finished it. No distortion of lower symmetry was looked for, except any that an order of spins or orbitals brings, so the crystal may be unstable against one.", "The values with spin–orbit coupling rest on a further run, with no atom moved and the spins started along c. All the others leave it out. In our tests on six compounds, our DFT code and VASP differed by 0.01 eV per atom on average in the coupling's effect on the formation energy.", "The hull is built from a list of measured and predicted phases of these elements, in the same method. Most of those were relaxed by a learned potential and then loosely by DFT, which in a few left the potential's cell as it was.", "In our tests the cohesive energies of 22 transition metals missed by 0.4 eV per atom on average, and a compound carries its elements' errors in proportion.", "The states at the Fermi level are averaged over about 0.1 eV.", "A label such as Co1 counts that element's sites, in the structure's order.", "The formation energy is relative to ferromagnetic fcc Co (lower in r²SCAN than its usual form) and fcc Pt.", "r²SCAN puts the magnetic metals Cr, Fe and Co too low in energy beside many of their compounds, so one that has been made can seem unstable, most of all where that element is among its competing phases. In our tests, the formation energies of CoSb, Co₂P, Zr₂Co, HfCo₂, FeGe, FeSi and Cr₃Si lay about 0.1 to 0.2 eV per atom above measured ones, but those of Pt's alloys with Cr or Fe (CrPt₃, FePt, FePt₃ and Fe₃Pt) lay about as far below.", "r²SCAN can give a metal moments that are too large, or that the real one lacks, and can choose the wrong order."], "structure": {"cell": {"a": 9.194, "b": 2.741, "c": 6.276, "beta": 108.66}, "sites": [["Co", "4i", 0.0319, 0, 0.2479], ["Co", "4i", 0.3533, 0, 0.971], ["Pt", "4i", 0.3318, 0, 0.3777]], "relaxed_in": "r²SCAN", "before_relaxation": {"source": "a calculated one from the Alexandria database", "space_group": "C2/m", "cell": {"a": 9.358, "b": 2.675, "c": 6.371, "beta": 107.63}, "sites": [["Co", "4i", 0.0341, 0, 0.2663], ["Co", "4i", 0.3598, 0, 0.9758], ["Pt", "4i", 0.3241, 0, 0.3675]]}}, "values": {"formation_energy_eV_per_atom": -0.084, "energy_above_hull_meV_per_atom": 40, "cohesive_energy_eV_per_atom": 5.13, "band_gap_eV": 0.0, "states_at_fermi_level_per_eV_per_atom": 0.81, "unenhanced_sommerfeld_coefficient_mJ_per_K2_per_mol_of_atoms": 1.92, "density_g_per_cm3": 13.87, "volume_Å3_per_atom": 12.49, "magnetic_order": "ferromagnetic", "kind_of_order_is_decided_in_this_method": true, "net_moment_μB_per_formula_unit": 4.35, "formation_energy_with_spin_orbit_eV_per_atom": -0.074, "band_gap_with_spin_orbit_eV": 0.0, "states_at_fermi_level_with_spin_orbit_per_eV_per_atom": 0.82, "dimensions_of_bonding": 3, "is_polar": false, "nearest_neighbours_Å": {"Co–Co": 2.4, "Co–Pt": 2.61}, "neighbours": {"Co1": "6 Co (2 at 2.40, 2 at 2.41 and 2 at 2.74 Å) and 5 Pt (1 at 2.61, 2 at 2.62 and 2 at 2.66 Å)", "Co2": "9 Co at 2.40 to 2.74 Å and 3 Pt (1 at 2.62 and 2 at 2.68 Å) [anticuboctahedron]", "Pt": "8 Co at 2.61 to 2.68 Å and 5 Pt (2 at 2.74, 2 at 2.82 and 1 at 2.98 Å)"}, "lowest_mixture_of_other_formulas": [{"formula": "Co3Pt", "space_group": "P6_3/mmc", "share_of_atoms": 0.8, "formation_energy_eV_per_atom": -0.117, "structure_is_from": "the Materials Project"}, {"formula": "CoPt2", "space_group": "I4/mmm", "share_of_atoms": 0.2, "formation_energy_eV_per_atom": -0.152, "structure_is_from": "Alexandria"}], "energy_above_that_mixture_meV_per_atom": 40}, "notes_on_the_results": {"notes": ["Another structure of this formula, one from Alexandria in space group Pnma, is level with the crystal, and has nearly the same volume."]}, "run_times": {"relaxation_and_ground_state": ["The learned potential PET-OMat, first guess at the structure, which DFT may not use (6 atoms): 9 s on 4 vCPUs (AMD EPYC).", "Our DFT code, r²SCAN single point, 9 runs (6 atoms): from 10 s (120 k-points, spin-polarised) to 43 s (480 k-points, spin-polarised, light settings) on 4 vCPUs (AMD EPYC), summing to 3.0 min.", "Our DFT code, r²SCAN single point, 23 runs (spin-polarised): from 7 s (12 atoms, 240 k-points, light settings) to 38 s (12 atoms, 576 k-points) on 16 vCPUs (AMD EPYC), summing to 6.3 min.", "Our DFT code, r²SCAN relaxation, 4 runs (spin-polarised): from 20 s (12 atoms, 324 k-points, 5 steps) to 36 s (12 atoms, 324 k-points, 9 steps) on 16 vCPUs (AMD EPYC), summing to 1.9 min.", "Our DFT code, r²SCAN single point with band energies, 2 runs (6 atoms, 1,296 k-points, spin-polarised): 24 s (bands at 389 k-points) and 25 s (bands at 388 k-points) on 16 vCPUs (AMD EPYC).", "Our DFT code, r²SCAN single point with density of states (6 atoms, 288 k-points, 2,304-point k-mesh for the density of states, spin-polarised): 12 s on 16 vCPUs (AMD EPYC).", "Our DFT code, r²SCAN+SOC single point with density of states (6 atoms, 288 k-points, 2,304-point k-mesh for the density of states): 38 s on 16 vCPUs (AMD EPYC).", "Together these used 2.8 vCPU-hours."]}}